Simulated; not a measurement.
{"material": "amorphous SiO₂/largely crystalline HfO₂ with an oxide layer of Eu, at 3.6×10¹⁴ cations/cm²", "family": "thinner and thicker dipole layers between amorphous silica and largely crystalline hafnia", "design": {"dopant": "Eu", "codopant": null, "share": 50, "cations": 4}, "added_cations_1e14_per_cm2": {"Eu": 3.63}, "method": "Learned potentials made this structure. NEP89 quenched the two films, and PET-MAD relaxed them, and then, with every mass set to 25 u, melted the middle of the stack at 5000 K, held it at 3200 K for 4.5 ps, cooled it to 1400 K in 9 ps and then to 100 K, and relaxed it. r²SCAN in VASP at 420 eV (PAW, Γ point, dipole correction) then relaxed it for up to 12 steps, towards 0.12 eV/Å. Atoms tagged 0 stayed where the potentials put them, and those tagged 2 moved as one body. A threshold shift is the vacuum step of a blank, which is the same stack with a layer of HfO₂, less this stack's. The learned potential is poor for open 4f shells, so it melted Y in place of Eu, and only the DFT relaxation tells the two apart. There Eu is trivalent, with its 4f electrons held in the core, so their levels are left out of the gap. Our DFT code has no PAW file of Eu, Gd or Yb with 4f in the core, so VASP calculated these cells. The undoped ones are our DFT code's. The blank's layer has as many cations as this one. What HSE06 adds to the blank is taken from a blank with eight. No cell was tested for whether bonds still join the silica to the hafnia.", "check_against_measurements": "At this dose the method failed its check. With La, Al and Y, mean shifts from the blank were 0.165 V off, where predicting no shift gives 0.166, though the three came out in the measured order. From the stack with no layer, which wasn't the check's zero, they were 0.05 V off. The measured values were interpolated or scaled from other doses, and the other elements and quantities are unchecked at this one. No measured shift was compared for Eu.", "limits": "There is no silicon channel, gate metal or fixed charge, and the layer was put at the interface by hand. The potentials have no explicit long-range electrostatics. PET-MAD's energies favour large dipoles more than r²SCAN's do, so it probably exaggerates differences between layers. The slab's free faces can set its gap. The melt's height is fixed by an assumed volume for each oxide, which the added thickness mostly repeats.", "note": "This is one small glass. Its step scatters from glass to glass by 0.6 to 1.2 V, depending on the layer, so only the mean of many is a prediction. A state's shares are of its weight inside VASP's PAW spheres, and another division would give other shares.", "zero_of_the_shifts": "The blank only adds HfO₂ to HfO₂, which should shift nothing, yet its vacuum step lies 0.21 ± 0.05 V from that of the stack with no layer, for an unknown cause. So the zero of these shifts is unsure by about that much, and those from the blank were mostly more negative than the measured ones.", "threshold_shift_of_all_cells_V": {"mean": -0.26, "standard_error": 0.078, "cells": 127, "mean_from_the_stack_with_no_layer": -0.049}, "r2SCAN": {"vacuum_step_hafnia_less_silica_eV": -0.759, "slab_gap_eV": 3.774, "highest_filled_state_shares": {"O": 0.94, "Si": 0.0, "Hf": 0.06, "Eu": 0.0}, "lowest_empty_state_shares": {"O": 0.18, "Si": 0.0, "Hf": 0.74, "Eu": 0.09}, "threshold_shift_V": -0.584, "largest_force_left_eV_per_angstrom": 0.349, "dopants": {"Eu": {"effective_coordination_number": 5.69, "oxygen_bond_angstrom": 2.339, "share_of_its_oxygens_on_Si": 0.47, "share_of_its_oxygens_on_Hf": 0.74}}, "Si_O_Si_bridges": 42, "oxygens_on_one_Si": 12, "O_O_bonds": 0}, "structure_from_the_learned_potentials": {"cell_angstrom": [10.5, 10.5, 28.0], "elements": "O O O O O Si Si O Si Si Si O Si Si O O O Si O Si Si O O Si Si Si O O O O O Si O O O O O O O O Si O O O Si O O O O O O O O Si O O O Si Si O Si Si Si O Si O Si O O O O O Hf O O O Hf O Hf O O O O O O O Hf O O O Hf Hf O O O O Hf O O O O O O Hf Hf O Hf O Hf O O Hf O O Hf Hf O O Hf O Hf O Hf O Hf O Hf O O Hf O Hf O O Hf O O O O O O O Hf Hf O O O O Eu O Eu Eu O Eu", "tags": "1010110000001111001011010011000100110011101000010101110010110100101101102112222212121122122122212121111111122221112221122112111222121212212112111111111111", "positions_angstrom": [[8.901, 7.58, 11.181], [6.463, 9.793, 5.344], [5.989, 4.501, 12.553], [7.145, 3.904, 5.725], [4.388, 2.501, 13.065], [0.255, 1.285, 9.043], [5.062, 9.721, 6.182], [4.737, 3.018, 6.268], [2.286, 0.317, 6.262], [1.471, 7.931, 7.53], [6.609, 5.971, 8.617], [3.157, 4.156, 7.998], [2.426, 5.443, 11.705], [9.803, 6.184, 11.457], [1.228, 8.01, 9.156], [2.227, 4.796, 13.183], [5.326, 6.929, 8.242], [5.747, 4.28, 6.46], [10.004, 8.139, 13.948], [3.699, 2.698, 7.458], [1.357, 9.138, 10.324], [5.988, 2.842, 10.741], [3.79, 0.089, 5.626], [5.774, 2.918, 12.367], [8.681, 3.822, 6.293], [6.807, 9.943, 8.611], [0.602, 10.408, 9.705], [1.848, 9.345, 14.148], [4.597, 8.189, 6.072], [6.177, 4.528, 8.01], [0.676, 4.201, 8.637], [5.587, 1.619, 9.779], [8.748, 3.639, 7.912], [8.982, 10.395, 5.405], [1.003, 6.239, 11.362], [6.446, 5.859, 10.248], [1.889, 9.407, 6.973], [8.011, 6.479, 7.896], [9.744, 2.357, 9.904], [6.952, 0.976, 9.163], [2.068, 3.677, 9.189], [4.516, 2.015, 8.676], [8.88, 10.34, 10.913], [9.978, 0.842, 7.621], [9.97, 1.032, 6.005], [5.452, 10.163, 7.721], [8.366, 7.775, 5.582], [1.677, 2.096, 9.308], [2.732, 6.909, 7.278], [0.745, 8.949, 11.803], [0.962, 0.732, 5.397], [10.171, 0.268, 13.587], [2.944, 9.38, 10.507], [0.422, 9.344, 13.369], [9.45, 2.54, 5.646], [2.49, 1.681, 7.135], [3.944, 6.036, 11.498], [7.912, 9.303, 5.923], [8.021, 9.016, 11.11], [6.909, 8.941, 9.902], [9.066, 6.73, 6.637], [5.626, 5.884, 11.7], [4.341, 6.862, 6.933], [4.889, 5.607, 6.028], [3.59, 10.452, 11.523], [9.337, 5.275, 5.955], [9.684, 3.897, 9.215], [4.898, 0.549, 10.764], [0.046, 7.358, 6.967], [2.435, 4.098, 10.715], [9.343, 5.019, 10.338], [7.828, 9.237, 7.557], [9.618, 9.34, 21.116], [9.44, 5.961, 18.707], [1.697, 5.618, 18.201], [0.231, 0.59, 20.837], [6.95, 7.59, 22.207], [5.798, 2.34, 22.646], [4.359, 2.338, 21.127], [2.99, 9.332, 22.589], [0.06, 0.958, 16.788], [0.546, 5.841, 22.652], [9.932, 2.026, 18.986], [5.799, 5.844, 22.646], [10.215, 4.16, 16.01], [5.58, 1.645, 17.029], [6.951, 4.091, 22.212], [2.989, 5.835, 22.6], [2.582, 10.401, 17.312], [0.232, 4.088, 20.84], [9.616, 2.34, 21.119], [8.642, 5.078, 17.184], [2.953, 0.589, 20.641], [5.479, 4.088, 20.831], [2.99, 2.331, 22.605], [6.54, 5.524, 17.225], [9.617, 5.84, 21.115], [5.372, 8.696, 18.146], [0.547, 2.338, 22.656], [7.711, 3.296, 17.784], [4.417, 2.612, 19.091], [2.465, 1.039, 11.95], [7.313, 9.361, 12.59], [5.88, 10.418, 13.663], [5.073, 6.845, 17.586], [9.418, 5.762, 12.962], [10.474, 2.295, 15.185], [5.48, 7.586, 20.821], [4.362, 5.836, 21.126], [2.956, 7.576, 20.641], [8.238, 2.344, 22.584], [5.983, 10.081, 16.88], [2.058, 2.362, 17.924], [4.408, 5.5, 18.897], [1.699, 7.586, 22.226], [1.697, 4.085, 22.232], [8.206, 4.09, 20.627], [6.668, 9.269, 15.139], [2.767, 4.128, 18.574], [8.206, 0.594, 20.627], [6.947, 0.591, 22.21], [4.422, 0.078, 15.418], [0.955, 0.696, 18.634], [8.238, 9.341, 22.577], [2.339, 2.682, 13.07], [2.21, 2.145, 15.002], [3.483, 1.701, 16.551], [2.954, 4.078, 20.648], [0.548, 9.338, 22.654], [4.363, 9.337, 21.118], [3.999, 7.454, 16.089], [1.699, 0.586, 22.228], [8.582, 1.96, 15.477], [0.234, 7.591, 20.832], [5.7, 3.55, 17.954], [5.799, 9.34, 22.64], [8.238, 5.844, 22.579], [0.067, 9.457, 18.949], [8.209, 7.588, 20.625], [7.725, 10.354, 17.644], [8.762, 6.419, 15.718], [5.477, 0.59, 20.825], [8.667, 1.514, 17.459], [2.656, 8.933, 15.864], [4.018, 3.772, 16.825], [6.208, 6.989, 12.672], [6.823, 1.75, 12.97], [4.311, 9.746, 12.794], [7.836, 7.527, 13.94], [1.176, 7.706, 16.317], [9.064, 1.472, 12.202], [0.226, 6.134, 14.765], [0.25, 2.759, 13.209], [0.561, 7.394, 18.425]]}, "structure_after_r2SCAN": {"cell_angstrom": [10.5, 10.5, 28.0], "elements": "O O O O O Si Si O Si Si Si O Si Si O O O Si O Si Si O O Si Si Si O O O O O Si O O O O O O O O Si O O O Si O O O O O O O O Si O O O Si Si O Si Si Si O Si O Si O O O O O Hf O O O Hf O Hf O O O O O O O Hf O O O Hf Hf O O O O Hf O O O O O O Hf Hf O Hf O Hf O O Hf O O Hf Hf O O Hf O Hf O Hf O Hf O Hf O O Hf O Hf O O Hf O O O O O O O Hf Hf O O O O Eu O Eu Eu O Eu", "tags": "1010110000001111001011010011000100110011101000010101110010110100101101102112222212121122122122212121111111122221112221122112111222121212212112111111111111", "positions_angstrom": [[9.032, 7.529, 11.101], [6.463, 9.793, 5.344], [6.23, 4.504, 12.525], [7.145, 3.904, 5.725], [4.381, 2.724, 12.785], [0.266, 1.248, 9.045], [5.062, 9.721, 6.182], [4.737, 3.018, 6.268], [2.286, 0.317, 6.262], [1.471, 7.931, 7.53], [6.609, 5.971, 8.617], [3.157, 4.156, 7.998], [2.543, 5.416, 11.689], [9.916, 6.13, 11.394], [1.245, 7.926, 9.132], [2.282, 4.75, 13.145], [5.326, 6.929, 8.242], [5.747, 4.28, 6.46], [10.34, 8.009, 13.836], [3.699, 2.698, 7.458], [1.524, 9.1, 10.201], [6.117, 2.885, 10.633], [3.79, 0.089, 5.626], [5.855, 2.953, 12.254], [8.681, 3.822, 6.293], [6.807, 9.943, 8.611], [0.83, 10.378, 9.556], [2.228, 9.186, 13.84], [4.597, 8.189, 6.072], [6.177, 4.528, 8.01], [0.676, 4.201, 8.637], [5.686, 1.66, 9.691], [8.748, 3.639, 7.912], [8.982, 10.395, 5.405], [1.115, 6.172, 11.289], [6.512, 5.872, 10.236], [1.889, 9.407, 6.973], [8.011, 6.479, 7.896], [9.751, 2.318, 9.881], [7.028, 1.009, 9.036], [2.069, 3.677, 9.176], [4.516, 2.015, 8.676], [9.067, 10.274, 10.652], [9.978, 0.842, 7.621], [9.97, 1.032, 6.005], [5.452, 10.163, 7.721], [8.366, 7.775, 5.582], [1.673, 2.113, 9.322], [2.732, 6.909, 7.278], [0.912, 8.849, 11.641], [0.962, 0.732, 5.397], [10.565, 0.151, 13.409], [3.137, 9.256, 10.294], [0.738, 9.196, 13.22], [9.45, 2.54, 5.646], [2.49, 1.681, 7.135], [4.076, 5.979, 11.549], [7.912, 9.303, 5.923], [8.21, 8.975, 10.974], [6.961, 8.942, 9.9], [9.066, 6.73, 6.637], [5.774, 5.894, 11.721], [4.341, 6.862, 6.933], [4.889, 5.607, 6.028], [3.812, 10.287, 11.336], [9.337, 5.275, 5.955], [9.691, 3.851, 9.209], [5.089, 0.509, 10.643], [0.046, 7.358, 6.967], [2.528, 4.062, 10.695], [9.376, 4.995, 10.301], [7.828, 9.237, 7.557], [9.492, 8.976, 20.413], [9.583, 5.484, 18.312], [1.527, 5.196, 17.029], [0.105, 0.226, 20.134], [6.824, 7.225, 21.504], [5.673, 1.976, 21.943], [4.233, 1.974, 20.424], [2.864, 8.967, 21.886], [0.027, 0.54, 16.26], [0.42, 5.476, 21.949], [9.843, 1.734, 18.33], [5.673, 5.479, 21.943], [10.128, 3.745, 15.629], [5.733, 1.409, 16.683], [6.825, 3.726, 21.509], [2.863, 5.47, 21.897], [2.659, 10.212, 16.908], [0.106, 3.724, 20.137], [9.49, 1.976, 20.416], [8.726, 4.748, 16.789], [2.827, 0.224, 19.938], [5.353, 3.724, 20.127], [2.864, 1.966, 21.902], [6.691, 5.396, 17.16], [9.491, 5.476, 20.412], [5.258, 8.77, 18.166], [0.421, 1.973, 21.953], [7.645, 3.028, 17.11], [4.229, 2.224, 18.377], [2.69, 0.861, 11.782], [7.65, 9.417, 12.495], [6.056, 10.255, 13.498], [5.348, 6.803, 17.634], [9.545, 5.687, 12.892], [10.709, 1.972, 14.811], [5.354, 7.222, 20.118], [4.236, 5.472, 20.423], [2.83, 7.212, 19.938], [8.112, 1.98, 21.881], [6.0, 9.887, 16.69], [1.919, 2.167, 17.277], [4.267, 5.285, 18.315], [1.573, 7.221, 21.522], [1.571, 3.721, 21.529], [8.081, 3.726, 19.924], [6.781, 9.11, 14.96], [2.659, 3.924, 17.817], [8.08, 0.23, 19.924], [6.821, 0.226, 21.507], [4.554, -0.101, 15.115], [0.913, 0.389, 18.058], [8.112, 8.976, 21.874], [2.406, 2.561, 12.709], [2.344, 1.934, 14.617], [3.616, 1.488, 16.224], [2.828, 3.714, 19.945], [0.422, 8.974, 21.95], [4.238, 8.972, 20.415], [4.572, 7.484, 16.008], [1.573, 0.222, 21.525], [8.715, 1.578, 14.772], [0.109, 7.226, 20.128], [5.724, 3.371, 17.608], [5.673, 8.976, 21.936], [8.113, 5.48, 21.876], [-0.001, 9.149, 18.311], [8.083, 7.224, 19.921], [7.806, 10.101, 17.234], [9.159, 6.348, 15.719], [5.351, 0.226, 20.122], [8.633, 1.258, 16.776], [3.055, 8.771, 15.527], [4.138, 3.546, 16.323], [6.368, 7.035, 12.642], [6.723, 1.679, 12.873], [4.572, 9.53, 12.547], [8.15, 7.451, 13.893], [1.636, 7.528, 15.898], [9.049, 1.285, 12.219], [0.635, 5.807, 14.624], [0.356, 2.642, 12.888], [0.502, 7.115, 17.752]]}, "run_times": ["melt and quench of 2 cells with the learned potential PET-MAD, 64 runs (154 atoms): 1,886 to 5,614 s each on 4 vCPUs (AMD EPYC, Intel Xeon).", "r²SCAN relaxation in VASP, 127 runs (154 atoms): 874 to 3,984 s each on 16 vCPUs (AMD EPYC, Intel Xeon).", "HSE06 single point in VASP, 4 runs (154 atoms): 1,485 to 1,872 s each on 16 vCPUs (AMD EPYC, Intel Xeon)."]}